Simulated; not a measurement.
{"formula": "SrAlGe", "space_group": "P-6m2", "property": "surface energy and work function", "of": {"face": "(0 0 0 1)", "terminations": ["AlGe, with Sr at 2.39 Å beneath it as cut", "Sr, with AlGe at 2.39 Å beneath it as cut"]}, "method": {"name": "r²SCAN on a slab", "program": "dft", "known_error": "In our r²SCAN tests, work functions were 0.2 eV too low on average and up to 0.7 (37 faces of 16 crystals), and five elements' mean surface energies within 21% of measurement; compounds' are untested."}, "notes": ["The surface stress is rough: in our test on one face of a metal, it went from 0.8 to 1.9 N/m with the mesh and the thickness.", "The cut breaks 18.7 Sr–Al (3.44 Å) and 18.7 Sr–Ge (3.44 Å) bonds per nm², for the two new faces together.", "The slab's two sides differ, so its energy and stress are their means, and any pair of numbers is in the order of the terminations.", "The slab is bare and stoichiometric. A learned potential (PET-OMat) chose its cut and starting positions, from which r²SCAN relaxed it, with its middle held. A reconstruction may have been missed, and no other thickness was tried."], "values": {"mean_surface_energy_J_per_m2": 0.87, "work_function_eV": [4.57, 3.05], "mean_tensile_surface_stress_averaged_over_directions_N_per_m": 1.1, "outer_atoms_move_out_from_slab_middle_A": [{"Al": 0.24, "Ge": -0.06}, {"Sr": 0.05}]}, "structure": {"cell": {"a": 4.298, "c": 4.772}, "sites": [["Sr", "1a", 0, 0, 0], ["Al", "1d", "1/3", "2/3", 0.5], ["Ge", "1f", "2/3", "1/3", 0.5]], "relaxed_in": "r²SCAN", "starting_structure": "a calculated one from the Materials Project", "slab": {"atoms": 9, "thickness_A": 14.3, "surface_cell": {"a": 4.3, "b": 4.3, "gamma": 120.0}}}, "ground_state": {"method": "r²SCAN", "program": "dft", "energy_above_hull_meV_per_atom": 0, "magnetic_order": "none"}, "run_times": {"this_property": ["The learned potential PET-OMat, first guess at the structure, which DFT may not use (3 atoms): 8 s on 4 vCPUs (Intel Xeon).", "The learned potential PET-OMat, screening and relaxations of candidate slabs, 3 runs (at most 112 atoms): from 24 s (1 face) to 76 s (12 faces) on 16 vCPUs (Intel Xeon), summing to 2.2 min.", "r²SCAN relaxation in a fixed cell, 4 runs (cell with vacuum): from 8 s (9 atoms, 81 k-points, 4 steps) to 33 s (24 atoms, 36 k-points, 5 steps) on 16 vCPUs (AMD EPYC), summing to 97 s.", "r²SCAN single point, 3 runs (cell with vacuum): from 24 s (15 atoms, 169 k-points) to 35 s (24 atoms, 78 k-points) on 16 vCPUs (AMD EPYC), summing to 88 s.", "r²SCAN single point, 4 runs: from 12 s (3 atoms, 2,366 k-points) to 74 s (3 atoms, 3,887 k-points) on 4 vCPUs (AMD EPYC), summing to 2.3 min.", "Together these used 94 vCPU-minutes.", "These runs were for 4 cuts of its faces together."]}}